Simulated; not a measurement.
{"fragment": "CH3OH", "formula": "CH4O", "face": "W(110)", "about": "Part of a network of reactions for the thermal atomic layer deposition of W on itself. The slab was cut from the crystal at rev-vdW-DF2's lattice (a = 3.172 Å), and is 6.7 Å thick, with its lowest 50% of atoms held. In rev-vdW-DF2's tests of this slab with Cl, CO and an adatom, a finer k-mesh than the energies' moved an energy of adsorption by up to 0.04 eV (2.1%), a wider cell (where the site was the same) by 0.010 eV (0.5%), and more held layers by 0.02 eV (0.8%), where the percentages are of those energies' mean size.", "method": "Plane-wave PAW DFT. rev-vdW-DF2 made the structures and vibrations, from starts that learned potentials proposed, and r²SCAN+rVV10, optB88-vdW and RPBE are single points on those structures. optB88-vdW is close kin to rev-vdW-DF2, so their agreement shows little, and RPBE has no dispersion, so it binds large fragments too weakly. A star marks what is adsorbed. Each fragment is alone in its cell on a clean face, where a film that grows is crowded and rough. Energies are electronic, with no zero-point energy unless they say so. The slab is W64, with its lowest 32 atoms held, in a cell of 1.14 nm² by 25 Å, with a dipole correction. Its k-mesh is 3×3 for structures and 3×3 for energies, which are extrapolated from a Gaussian smearing of 0.2 eV. Each energy had a search for lower electronic states. rev-vdW-DF2's also tested for a magnet, and the other methods have spin only where it found one. Free molecules and solids were relaxed in rev-vdW-DF2 too, in cells and meshes of their own, and each method has one cutoff for them and the slab. Atoms count as bonded within 1.22 times the sum of their covalent radii plus 0.1 Å, and hollows of different stacking aren't told apart. Wavenumbers are with the slab held still, so by the reduced mass the stretch of a bond to one of its atoms is too low, by up to about half where that atom is much the lighter.", "search": "The learned potential PET-MAD relaxed 40 starts, which were made by docking it at random sites. It then tried 16 changes to the lowest. Another learned potential relaxed 96 more starts. DFT relaxed 5 of the proposed structures.", "known_errors": ["Against 9 binding energies of H, O and small molecules on Ru, Rh and Ir, derived from measurements, the mean absolute error was 0.33 eV (29% of the mean size) in rev-vdW-DF2, 0.49 (43%) in r²SCAN+rVV10, 0.33 (29%) in optB88-vdW and 0.29 (25%) in RPBE. In rev-vdW-DF2, all of them were too strong. RPBE's error is mostly that of NH₃ and two alkanes, which it binds too weakly or not at all. In rev-vdW-DF2, 7 differences between them of over 0.2 eV (0.61 on average) were 25% off, and 100% had the right sign. So rev-vdW-DF2 missed our pass mark (0.2 eV and 25%, with differences under 50% off and 85% right in sign). Trends between faces are barely tested. No measured case had a halogen, a precursor or a large ligand, or was on Mo or a compound.", "A random 75 early fragments were searched again, about three times as hard and from another seed. In rev-vdW-DF2 that found a state over 0.1 eV lower (3% of a mean formation energy) in 6 of them, by at most 0.8 eV. The larger ones among them had had about 50 to 65 starts on PET-MAD, where later ones have 112."], "adsorption_energy_eV": {"reaction": "CH3OH(g) → CH3OH*", "rev-vdW-DF2": -0.9, "r²SCAN+rVV10": -1.05, "optB88-vdW": -0.92, "RPBE": -0.32, "range": "0.73 eV, 92% of their mean size (0.15 eV without RPBE)", "signs": "agree"}, "formation_energy_eV": {"reaction": "CH4(g) + H2O(g) → CH3OH* + H2(g)", "rev-vdW-DF2": 0.27, "r²SCAN+rVV10": 0.23, "optB88-vdW": 0.23, "RPBE": 0.96, "range": "0.73 eV, 173% of their mean size (0.04 eV without RPBE)", "signs": "agree"}, "desorption": {"about": "Whole, by detailed balance with an ideal gas, assuming that every collision sticks with no barrier, on 15 sites a nm². It may react sooner. The adsorbate's atoms vibrate harmonically on a rigid slab, with imaginary modes and those under 50 cm⁻¹ raised to that, which understates the entropy of what is loosely bound.", "°C": [200, 300, 400], "rev-vdW-DF2_zero_point_change_on_adsorbing_eV": 0.05, "free_energy_of_adsorption_at_10_Pa_eV": {"rev-vdW-DF2": [0.29, 0.52, 0.75], "r²SCAN+rVV10": [0.14, 0.37, 0.6], "optB88-vdW": [0.27, 0.5, 0.73]}, "log10_rate_constant_per_s": {"rev-vdW-DF2": [7.2, 8.7, 9.7], "r²SCAN+rVV10": [5.6, 7.4, 8.6], "optB88-vdW": [7.0, 8.5, 9.6], "range": [1.6, 1.3, 1.1]}, "unbound_at_this_structure_or_too_weakly_bound_for_a_rate_in": ["RPBE"]}, "in_rev-vdW-DF2": {"bonded": "O to 1 W", "bonds_to_the_slab_Å": {"O5–W(s)": [2.24]}, "own_bonds_Å": {"C1–H2": 1.09, "C1–H3": 1.1, "C1–H4": 1.1, "C1–O5": 1.45, "O5–H6": 0.98}, "bader_charge_e": -0.01, "bader_charges_e": {"C1": 0.43, "H2": 0.05, "H3": 0.03, "H4": 0.03, "O5": -1.11, "H6": 0.56}, "work_function_eV": {"clean": 5.02, "with_it": 4.27}, "d_band_centre_of_the_bonded_atoms_when_clean_eV": 0.0, "largest_move_of_a_slab_atom_Å": 0.1, "wavenumbers_cm-1": "44 78 108 163 198 275 445 943 1034 1124 1275 1403 1426 1439 2932 3016 3058 3494", "structure_Å": "C1 0.00 0.00 3.29; H2 -0.17 -1.07 3.11; H3 0.38 0.17 4.30; H4 -0.93 0.56 3.11; O5 1.02 0.41 2.33; H6 1.30 1.33 2.50; W(s) 0.92 0.29 0.10"}, "run_times": ["a search for a fragment's poses with the learned potential PET-MAD (70 atoms): 102 s on 16 vCPUs (Intel Xeon).", "relaxations with a learned potential, and not DFT (70 atoms): 15 s on one shared H100.", "rev-vdW-DF2 relaxation of a slab, 6 runs (64 to 70 atoms): 78 to 929 s each on 16 vCPUs (AMD EPYC, Intel Xeon).", "rev-vdW-DF2 single point on a slab, with a search for lower electronic states, 3 runs (64 to 70 atoms): 122 to 322 s each on 16 vCPUs (AMD EPYC, Intel Xeon).", "r²SCAN+rVV10 single point on a slab, with a search for lower electronic states, 2 runs (64 to 70 atoms): 151 to 157 s each on 16 vCPUs (AMD EPYC).", "optB88-vdW single point on a slab, with a search for lower electronic states, 2 runs (64 to 70 atoms): 45 to 99 s each on 16 vCPUs (AMD EPYC, Intel Xeon).", "RPBE single point on a slab, with a search for lower electronic states, 2 runs (64 to 70 atoms): 29 to 49 s each on 16 vCPUs (AMD EPYC).", "rev-vdW-DF2 force constants of an adsorbate by finite differences in the DFT code (70 atoms): 1,092 s on 16 vCPUs (AMD EPYC)."]}